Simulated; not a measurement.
{"formula": "Fe2NiP", "space_group": "I-4", "property": "orbital make-up of the electronic states", "method": {"name": "r²SCAN, with Löwdin's projections of the states", "program": "our DFT code", "known_error": "In our tests on 61 crystals, our DFT code and VASP agreed within 0.05 eV on a centre and 1 point on a share nine times in ten, but another choice of orbitals often changes a share by 10 to 60% of itself, and typically moves a centre by 0.1 eV, or by 0.3 for an early metal's d and 0.7 for a metal's p."}, "notes": ["Our DFT code projects the states on free atoms' orbitals, made orthogonal by Löwdin's method, and our own script averages over energy, so counts and shares are approximate.", "A shell's centre is the mean energy of the middle 80% of its filled states, over all its element's atoms, and its marks are the means around their 10% and 90% points. Its count includes its share of the bonds, so a formally empty shell has one too.", "Energies are from the Fermi level, and states are counted down to −12 eV, or −17 for P 3p. A shell may have gaps between its marks, so its centre is a mean and needn't be a level. Weight in a distant band can pull a mark far out, and the centre too.", "Densities of states are of both spins, and are converged to about 5%, except beside narrow peaks and in dips. Those at the Fermi level are averaged over about 0.1 eV, so beside a steep edge they take in its tail.", "The rest of the states lies in shells that aren't named, such as most elements' outer s, or in no orbital, as between the atoms. Most metals' empty p shells aren't projected on, so their neighbours' counts and shares take in part of that weight.", "The remaining notes are on the crystal's structure and ground state.", "A crystal with this formula and space group has been made, but this one began from another, predicted structure, and needn't have the same arrangement of atoms.", "r²SCAN puts the magnetic metals Cr, Fe and Co too low in energy beside many of their compounds, so one that has been made can seem unstable, most of all where that element is among its competing phases.", "r²SCAN can give a metal moments that are too large, or that the real one lacks, and can choose the wrong order."], "values": {"filled_shells": {"Fe 3d": {"electrons_per_atom": 6.8, "centre_eV": -2.77, "lower_mark_eV": -5.0, "upper_mark_eV": -0.8}, "Ni 3d": {"electrons_per_atom": 8.9, "centre_eV": -2.55, "lower_mark_eV": -4.8, "upper_mark_eV": -1.0}, "P 3p": {"electrons_per_atom": 3.9, "centre_eV": -5.87, "lower_mark_eV": -7.9, "upper_mark_eV": -2.2}}, "states_at_the_fermi_level_per_eV_per_atom": 0.5, "mean_states_per_eV_per_atom_in_ranges_from_the_fermi_level": {"−1.5 to 0 eV": 0.83, "−0.3 to 0 eV": 0.65, "0 to 0.3 eV": 0.42, "0 to 1.5 eV": 0.62}, "shares_at_the_fermi_level_percent": {"Fe 3d": 60, "Ni 3d": 20, "P 3p": 9, "the rest": 10}, "states_at_the_fermi_level_per_eV_per_atom_of_its_element": {"Fe 3d": 0.6, "Ni 3d": 0.4, "P 3p": 0.19}}, "structure": {"cell": {"a": 9.079, "c": 4.375}, "sites": [["Fe", "8g", 0.0841, 0.1012, 0.2211], ["Fe", "8g", 0.1849, 0.2157, 0.7442], ["Ni", "8g", 0.021, 0.6368, 0.0079], ["P", "8g", 0.0309, 0.7096, 0.5103]], "relaxed_in": "r²SCAN", "starting_structure": "a calculated one from the Alexandria database"}, "ground_state": {"method": "r²SCAN", "program": "our DFT code", "energy_above_hull_meV_per_atom": 26, "magnetic_order": "ferromagnetic"}, "notes_on_the_results": {"notes": ["Within 1.5 eV of the Fermi level the density of states, per eV and atom and averaged over about 0.1 eV, is highest (1.70) at the lower end of that range. Within 1.5 eV of the Fermi level it is lowest (0.40) at +0.10 eV.", "The remaining notes are on the crystal's structure and ground state.", "Another structure of this formula, one from the Materials Project in space group I-4 too but with its atoms arranged differently, lies 7 meV per atom below the crystal."]}, "run_times": {"this_property": ["Our DFT code, r²SCAN single point with density of states (16 atoms, 9×9×9 k-mesh, 17×17×17 k-mesh for the density of states, spin-polarised): 13 min on 16 vCPUs (Intel Xeon)."]}}